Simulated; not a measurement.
{"formula": "C8H14", "space_group": "P2_1/c", "property": "band gap", "method": {"name": "HSE06, without phonons or spin–orbit coupling, but for the values that name the coupling", "program": "dft", "known_error": "In our tests on crystals of molecules or rare-gas atoms, HSE06's gap was 2 to 4.6 eV narrower than our G₀W₀'s and 3.8 narrower than one measured band gap, though 0.3 above one edge of absorption."}, "notes": ["HSE06's band edges were sought on its k-mesh, at points where the ground state's bands lie at or near their edges, and where its own levels pointed to a narrower gap. So a place that symmetry doesn't fix is usually taken from those bands, and is only rough.", "Coordinates of k are in the reciprocal axes of the conventional cell."], "values": {"band_gap_eV": 5.84, "gap_type": "indirect", "valence_top_at": "near k = (0.5, 0.44, 0)", "conduction_bottom_at": "near k = (0.36, 0, −0.47)", "least_direct_gap_eV": 6.02, "least_direct_gap_at": "near k = (0.5, 0.1, 0)", "band_gap_with_spin_orbit_eV": 5.84}, "structure": {"cell": {"a": 9.213, "b": 4.808, "c": 8.303, "beta": 100.3}, "sites": [["C", "4e", 0.0401, 0.067, 0.4375], ["C", "4e", 0.1947, 0.5533, 0.9418], ["C", "4e", 0.2743, 0.0898, 0.3238], ["C", "4e", 0.3941, 0.2456, 0.3672], ["H", "4e", 0.0256, 0.5419, 0.1855], ["H", "4e", 0.0491, 0.2082, 0.9601], ["H", "4e", 0.1849, 0.7761, 0.913], ["H", "4e", 0.2269, 0.0665, 0.1944], ["H", "4e", 0.2587, 0.536, 0.066], ["H", "4e", 0.4441, 0.2299, 0.9951], ["H", "4e", 0.4478, 0.1489, 0.7783]], "relaxed_in": "r²SCAN+rVV10", "starting_structure": "a measured one from the Crystallography Open Database"}, "ground_state": {"method": "r²SCAN+rVV10", "program": "dft", "energy_above_hull_meV_per_atom": 130, "band_gap_eV": 4.87, "magnetic_order": "none"}, "notes_on_the_results": {"notes": ["Spin–orbit coupling doesn't change the gap in r²SCAN on this structure, and so is taken not to change HSE06's.", "The remaining notes are on the crystal's structure and ground state.", "Its volume ends 9% smaller than in the measured structure from which it began. The calculation leaves out thermal and zero-point expansion."]}, "run_times": {"this_property": ["HSE06 single point with band energies (44 atoms, 18 k-points, bands at 12 k-points): 20 s on 16 vCPUs (AMD EPYC).", "r²SCAN single point (44 atoms, 32 k-points): 9 s on 4 vCPUs (Intel Xeon).", "r²SCAN single point (44 atoms, 100 k-points): 7 s on 16 vCPUs (AMD EPYC).", "r²SCAN single point with band energies, 3 runs (44 atoms, 32 k-points): from 6 s (bands at 49 k-points) to 8 s (bands at 86 k-points) on 16 vCPUs (AMD EPYC), summing to 21 s.", "r²SCAN+SOC single point with band energies (44 atoms, 32 k-points, with a search for the band edges over many further k-points): 11 s on 16 vCPUs (AMD EPYC).", "Together these used 16 vCPU-minutes.", "Of these, the runs added for a study of the band edges with spin–orbit coupling (methods run: r²SCAN, r²SCAN+SOC) used 11 vCPU-minutes.", "A calculation may also rest on runs that weren't added for it."]}}